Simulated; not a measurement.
{"formula": "LiTa3Ir4Sb4", "space_group": "I-42m", "property": "effective masses", "method": {"name": "r²SCAN without spin–orbit coupling or phonons, as the bare bands' conductivity masses, averaged over each edge's carriers at 300 K", "program": "The DFT code and BoltzTraP2 26.3.1", "known_error": "In our tests against HSE06 with spin–orbit coupling, r²SCAN's mean masses were 8% off for the electrons of 12 semiconductors and 13% off for the holes of nine, which were mostly too light."}, "notes": ["A carrier's mass is the harmonic mean over directions.", "The distance to the next band is the least at one k-point, among the states within 0.1 eV of the edge.", "Spin–orbit coupling on its heavy atoms can change the masses markedly.", "Coordinates of k are in the reciprocal axes of the conventional cell."], "caution": "The crystal's structure or ground state is in some doubt; see the notes after the results.", "structure": {"cell": {"a": 6.209, "c": 12.307}, "sites": [["Li", "2a", 0, 0, 0], ["Ta", "2b", 0, 0, 0.5], ["Ta", "4d", 0, 0.5, 0.25], ["Ir", "8i", 0.2335, 0.2335, 0.3684], ["Sb", "4c", 0, 0.5, 0], ["Sb", "4e", 0, 0, 0.2357]], "relaxed_in": "r²SCAN", "starting_structure": "a calculated one from the Open Quantum Materials Database"}, "values": {"electron_mass_mₑ": 0.5, "electron_masses_by_direction_mₑ": {"in the ab plane": 0.66, "along c": 0.33}, "electron_density_of_states_mass_mₑ": 0.51, "effective_density_of_conduction_states_at_300_K_per_cm3": 9e+18, "conduction_bottom_at": "zone-boundary point k = (0, 0, 1)", "distance_to_the_next_conduction_band_eV": 0.27, "hole_mass_mₑ": 0.99, "hole_masses_by_direction_mₑ": {"in the ab plane": 0.88, "along c": 1.3}, "hole_density_of_states_mass_mₑ": 3.4, "effective_density_of_valence_states_at_300_K_per_cm3": 1.6e+20, "valence_top_at": "zone-boundary point k = (0.5, 0.5, 0)", "distance_to_the_next_valence_band_eV": 0.0}, "ground_state": {"method": "r²SCAN", "program": "dft", "energy_above_hull_meV_per_atom": 0, "magnetic_order": "none"}, "notes_on_the_results": {"notes": ["The remaining notes are on the crystal's structure and ground state.", "Without spin–orbit coupling, a narrow gap in r²SCAN of a compound of Sb, Te, Hg or Tl can be too wide as well as too narrow."]}, "run_times": {"this_property": ["r²SCAN single point with band energies, 2 runs (12 atoms, 5×5×5 k-mesh): 16 s (bands at 1 k-point) and 23 s (bands at 30 k-points) on 4 vCPUs (Intel Xeon).", "r²SCAN single point with band energies, 5 runs (12 atoms, 5×5×5 k-mesh): from 15 s (bands at 189 k-points) to 66 s (bands at 320 k-points) on 16 vCPUs, summing to 2.6 min.", "BoltzTraP2, band interpolation and Boltzmann transport (12 atoms, 6 bands, 681 irreducible k-points): 18 s on 4 vCPUs (AMD EPYC).", "Together these used 45 vCPU-minutes."]}}